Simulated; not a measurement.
{"formula": "YSnF7", "space_group": "P2_1/c", "property": "point defect", "of": {"defect": "Sn on Y's site"}, "method": {"name": "HSE06 supercell at one k-point, with the atoms held where r²SCAN left them after a search in PBEsol, and corrected for its size", "program": "VASP 6.6.1, with our DFT code for the band gap and the permittivities, and pydefect 0.10.1 for the correction"}, "notes": ["Charges from +1 to −1 were calculated, in a supercell of 72 atoms whose images lie 10.5 Å apart. There, at one mean-value k-point, away from Γ, VASP relaxed eleven defect structures with PBEsol, and then, with r²SCAN, the best at each charge that the defect held. A relaxation stops, often at its first step in the second functional, once it is predicted to gain under 4 meV more in the first or 8 meV in the second, and that gain is counted. One that runs out of steps may have up to 50 meV left. The size correction (after Kumagai and Oba) uses a static permittivity of 5.8 to 6.6 by axis.", "VASP then ran HSE06 on three of the defect's structures and on the perfect cell, with the atoms held. Those are the states that were stable in r²SCAN or might become so, and the hybrid hasn't tested any other charge. The valence-band top is the perfect cell's highest level, moved by r²SCAN's step from its k-point to the true top, and the gap of 7.7 eV is HSE06's by our DFT code. These values leave out spin–orbit coupling, which hardly changes the ground state's gap.", "Only the nearest neighbours are listed, so longer bonds may be left out.", "The remaining notes are on the crystal's structure and ground state.", "The gap of a halide in r²SCAN is typically 25 to 35% too narrow, by our tests."], "caution": "Some of these results are doubtful; see the notes after them.", "structure": {"cell": {"a": 8.868, "b": 5.563, "c": 11.966, "beta": 117.62}, "sites": [["Y", "4e", 0.1866, 0.2416, 0.2654], ["Sn", "4e", 0.2719, 0.7433, 0.0431], ["F", "4e", 0.0226, 0.7415, 0.9462], ["F", "4e", 0.0327, 0.5864, 0.7332], ["F", "4e", 0.2558, 0.5448, 0.1741], ["F", "4e", 0.2723, 0.0252, 0.1426], ["F", "4e", 0.2782, 0.055, 0.4553], ["F", "4e", 0.2908, 0.5492, 0.4171], ["F", "4e", 0.479, 0.2268, 0.3605]], "relaxed_in": "r²SCAN", "starting_structure": "a calculated one from the Materials Project"}, "values": {"host_band_gap_eV": 7.67, "stable_charges": [1, 0, -1], "transition_levels": [{"charges": "+1/0", "above_valence_band_eV": 4.95, "below_conduction_band_eV": 2.72}, {"charges": "0/-1", "above_valence_band_eV": 5.04, "below_conduction_band_eV": 2.63}]}, "ground_state": {"method": "r²SCAN", "program": "our DFT code", "energy_above_hull_meV_per_atom": 0, "magnetic_order": "none"}, "notes_on_the_results": {"notes": ["As the Fermi level rises through the gap, the defect's charge goes from +1 to 0, then −1. (+1/0) lies 4.95 eV above the valence-band top and 2.72 eV below the conduction-band bottom. (0/−1) lies 5.04 eV above the valence-band top and 2.63 eV below the conduction-band bottom.", "Counting from the valence-band top, the study from r²SCAN's energies, in the same gap, has (+1/0) at 4.98 eV; (0/−1) at 5.16 eV.", "At a charge of +1, it has 8 F at 2.00 to 2.27 Å, where Y had 8 F at 2.17 to 2.35 Å. At a charge of 0, with one unpaired electron and 56% of the atoms' spin on one Sn, it has 8 F at 2.11 to 2.38 Å, where Y had 8 F at 2.17 to 2.35 Å. At a charge of −1, it has 8 F at 2.30 to 2.53 Å, where Y had 8 F at 2.17 to 2.35 Å.", "The charge 0 is stable by only 0.04 eV, which is within this method's error, so it may not be stable at all. HSE06 often makes so wide a gap too narrow, by a few tenths of an eV or, in the widest, by over 2 eV, so levels may lie further from one edge or both than is given, and one just inside the true gap may be missed."], "on_the_method": {"known_error": "This sort of defect wasn't checked systematically, but donors' levels deeper than 0.1 eV were 0.3 eV from measured ones on average, and anion vacancies' 0.5 eV."}}, "run_times": {"this_property": ["Our DFT code, r²SCAN single point (36 atoms, 24 k-points): 19 s on 4 vCPUs (Intel Xeon).", "Our DFT code, HSE06 single point (36 atoms, 12 k-points): 1.7 min on 16 vCPUs (Intel Xeon).", "Our DFT code, r²SCAN single point with band energies (36 atoms, 48 k-points, bands at 4 k-points): 18 s on 16 vCPUs (Intel Xeon).", "Our DFT code, r²SCAN DFPT Γ-point phonons, permittivity and Born charges with their ground state (36 atoms, 24 k-points, further k-points of its own for the field's response): 2.0 min on 16 vCPUs (AMD EPYC).", "pydefect, finite-size charge corrections, 12 runs: 2 to 3 s each on 4 vCPUs (AMD EPYC), summing to 31 s.", "Its runs, timed or not, include those on the perfect crystal, and the semilocal search for the defect's structures."]}}